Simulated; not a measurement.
{"formula": "LaAsO4", "space_group": "I4_1/a", "property": "orbital make-up of the electronic states", "method": {"name": "r²SCAN, with Löwdin's projections of the states", "program": "our DFT code", "known_error": "In our tests on 61 crystals, our DFT code and VASP agreed within 0.05 eV on a centre and 1 point on a share nine times in ten, but another choice of orbitals often changes a share by 10 to 60% of itself, and typically moves a centre by 0.1 eV, or by 0.3 for an early metal's d and 0.7 for a metal's p."}, "notes": ["Our DFT code projects the states on free atoms' orbitals, made orthogonal by Löwdin's method, and our own script averages over energy, so counts and shares are approximate.", "A shell's centre is the mean energy of the middle 80% of its filled states, over all its element's atoms, and its marks are the means around their 10% and 90% points. Its count includes its share of the bonds, so a formally empty shell has one too.", "What a shell has below the lowest energy that is counted, as in the 2s bands of N, O and F, is left out, so its count can be short.", "Energies are from the valence-band top, and states are counted down to −12 eV, or −17 for As 4s. A shell may have gaps between its marks, so its centre is a mean and needn't be a level. Weight in a distant band can pull a mark far out, and the centre too.", "The shares of the highest filled and the lowest empty state are means over any states that are degenerate with them. Those within 0.3 eV can differ, since a flatter band nearby can outweigh that state.", "The rest of the states lies in shells that aren't named, such as most elements' outer s, or in no orbital, as between the atoms. Most metals' empty p shells aren't projected on, so their neighbours' counts and shares take in part of that weight.", "The d shell of La is wide enough to take in part of the neighbours' states, so its weight in the filled states can be too high.", "The f shell of La is empty in the free atom, so its count is mixed in from other states, and its weight in the filled states depends much on the projection.", "r²SCAN puts the empty f levels of La too low, so their share of the lowest empty states can be too high.", "The remaining notes are on the crystal's structure and ground state.", "A real form can lie above another if it is made at high pressure or temperature. DFT can also misrank two forms, as r²SCAN puts rutile above anatase, and hcp Co above bcc.", "The gap in r²SCAN is typically 20 to 30% too narrow, by our tests."], "caution": "The crystal's structure or ground state is in some doubt; see the notes after the results.", "values": {"filled_shells": {"La 5d": {"electrons_per_atom": 1.0, "centre_eV": -2.74, "lower_mark_eV": -5.5, "upper_mark_eV": -0.9}, "La 4f": {"electrons_per_atom": 0.2, "centre_eV": -1.7, "lower_mark_eV": -4.7, "upper_mark_eV": -0.4}, "As 4s": {"electrons_per_atom": 0.5, "centre_eV": -7.8, "lower_mark_eV": -9.6, "upper_mark_eV": -7.4}, "As 4p": {"electrons_per_atom": 1.2, "centre_eV": -4.35, "lower_mark_eV": -4.9, "upper_mark_eV": -3.2}, "O 2p": {"electrons_per_atom": 4.9, "centre_eV": -1.95, "lower_mark_eV": -5.0, "upper_mark_eV": -0.3}}, "shares_within_0.3_eV_of_the_valence_band_top_percent": {"O 2p": 96, "La 5d": 1, "La 4f": 1, "the rest": 2}, "shares_within_0.3_eV_of_the_conduction_band_bottom_percent": {"La 4f": 41, "La 5d": 24, "As 4s": 16, "O 2p": 10, "As 4p": 1, "the rest": 9}, "shares_of_the_highest_filled_state_percent": {"O 2p": 97, "La 4f": 1, "As 4p": 1, "the rest": 2}, "shares_of_the_lowest_empty_state_percent": {"La 4f": 28, "As 4s": 18, "O 2p": 15, "La 5d": 4, "the rest": 36}}, "structure": {"origin_choice": 2, "cell": {"a": 5.189, "c": 11.883}, "sites": [["La", "4a", 0, 0.25, 0.125], ["As", "4b", 0, 0.25, 0.625], ["O", "16f", 0.1289, 0.0059, 0.7014]], "relaxed_in": "r²SCAN", "starting_structure": "a calculated one from the Materials Project"}, "ground_state": {"method": "r²SCAN", "program": "our DFT code", "energy_above_hull_meV_per_atom": 8, "magnetic_order": "none"}, "notes_on_the_results": {"notes": ["The remaining notes are on the crystal's structure and ground state.", "The crystal lies 8 meV per atom above another structure of this formula, one from the Materials Project in space group P2_1/c."]}, "run_times": {"this_property": ["Our DFT code, r²SCAN single point with density of states (12 atoms, 6×6×6 k-mesh, 12×12×12 k-mesh for the density of states): 19 s on 16 vCPUs (Intel Xeon)."]}}